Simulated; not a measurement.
{"formula": "TiCuIn", "space_group": "Cmcm", "property": "orbital make-up of the electronic states", "method": {"name": "r²SCAN, with Löwdin's projections of the states", "program": "our DFT code", "known_error": "In our tests on 61 crystals, our DFT code and VASP agreed within 0.05 eV on a centre and 1 point on a share nine times in ten, but another choice of orbitals often changes a share by 10 to 60% of itself, and typically moves a centre by 0.1 eV, or by 0.3 for an early metal's d and 0.7 for a metal's p."}, "notes": ["Our DFT code projects the states on free atoms' orbitals, made orthogonal by Löwdin's method, and our own script averages over energy, so counts and shares are approximate.", "A shell's centre is the mean energy of the middle 80% of its filled states, over all its element's atoms, and its marks are the means around their 10% and 90% points. Its count includes its share of the bonds, so a formally empty shell has one too.", "Energies are from the Fermi level, and states are counted down to −12 eV, or −17 for Ti 3d, In 5s and In 5p. A shell may have gaps between its marks, so its centre is a mean and needn't be a level. Weight in a distant band can pull a mark far out, and the centre too.", "Densities of states are of both spins, and are converged to about 5%, except beside narrow peaks and in dips. Those at the Fermi level are averaged over about 0.1 eV, so beside a steep edge they take in its tail.", "The rest of the states lies in shells that aren't named, such as most elements' outer s, or in no orbital, as between the atoms. Most metals' empty p shells aren't projected on, so their neighbours' counts and shares take in part of that weight.", "These states are calculated without spin–orbit coupling, which would split In 5p."], "caution": "The crystal's structure or ground state is in some doubt; see the notes after the results.", "structure": {"cell": {"a": 4.271, "b": 10.818, "c": 4.254}, "sites": [["Ti", "4c", 0, 0.0958, 0.25], ["Cu", "4c", 0, 0.7541, 0.25], ["In", "4c", 0, 0.3998, 0.25]], "relaxed_in": "r²SCAN", "starting_structure": "a calculated one from the Open Quantum Materials Database"}, "values": {"filled_shells": {"Ti 3d": {"electrons_per_atom": 3.0, "centre_eV": -1.63, "lower_mark_eV": -4.6, "upper_mark_eV": -0.3}, "Cu 3d": {"electrons_per_atom": 9.7, "centre_eV": -3.65, "lower_mark_eV": -4.4, "upper_mark_eV": -2.7}, "In 5s": {"electrons_per_atom": 1.2, "centre_eV": -6.62, "lower_mark_eV": -8.9, "upper_mark_eV": -2.5}, "In 5p": {"electrons_per_atom": 2.7, "centre_eV": -3.32, "lower_mark_eV": -6.8, "upper_mark_eV": -1.0}}, "states_at_the_fermi_level_per_eV_per_atom": 0.47, "mean_states_per_eV_per_atom_in_ranges_from_the_fermi_level": {"−1.5 to 0 eV": 0.61, "−0.3 to 0 eV": 0.48, "0 to 0.3 eV": 0.54, "0 to 1.5 eV": 0.91}, "shares_at_the_fermi_level_percent": {"Ti 3d": 71, "In 5p": 13, "Cu 3d": 6, "In 5s": 1, "the rest": 9}, "states_at_the_fermi_level_per_eV_per_atom_of_its_element": {"Ti 3d": 1.01, "Cu 3d": 0.08, "In 5s": 0.017, "In 5p": 0.18}}, "ground_state": {"method": "r²SCAN", "program": "our DFT code", "energy_above_hull_meV_per_atom": 43, "magnetic_order": "antiferromagnetic", "kind_of_order_is_decided_in_this_method": false}, "notes_on_the_results": {"notes": ["Within 1.5 eV of the Fermi level the density of states, per eV and atom and averaged over about 0.1 eV, is highest (1.63) at +1.25 eV. Within 1.5 eV of the Fermi level it is lowest (0.46) at −0.10 eV.", "The remaining notes are on the crystal's structure and ground state.", "The magnetic order is undecided, since the lowest states are too close to rank with confidence. DFT often gives a metal weak moments that the real one lacks, so this one's may not be real."]}, "run_times": {"this_property": ["Our DFT code, r²SCAN single point with density of states (12 atoms, 280 k-points, 1,728-point k-mesh for the density of states, spin-polarised): 2.2 min on 16 vCPUs (AMD EPYC)."]}}